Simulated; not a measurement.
{"formula": "SrMgAu2Ge2", "space_group": "P-3m1", "property": "Bader charges", "method": {"name": "r²SCAN, with Bader's analysis of the density", "program": "our DFT code", "known_error": "In our tests on over 100 crystals, our DFT code's and VASP's mean charges of an element differed by 0.01 e in the median, and by about 0.3 e at most, in perchlorates, where our DFT code's match a calculation with all the electrons."}, "notes": ["A Bader charge is not an oxidation state: in a salt it's usually smaller, and in an alloy it also counts how the atoms share the space.", "Our own script averages the atoms' charges, and gives any maximum of the density on a bond between two like atoms of a non-metal or metalloid to those atoms.", "Electrons between the atoms, as in an electride, count as an atom's unless the density has a maximum there.", "The values leave out spin–orbit coupling."], "values": {"mean_charges_e": {"Sr": 1.41, "Mg": 1.65, "Au": -1.22, "Ge": -0.31}, "mean_basin_volumes_Å3": {"Sr": 19.4, "Mg": 6.0, "Au": 28.1, "Ge": 22.7}}, "structure": {"cell": {"a": 4.438, "c": 7.445}, "sites": [["Sr", "1a", 0, 0, 0], ["Mg", "1b", 0, 0, 0.5], ["Au", "2d", "1/3", "2/3", 0.318], ["Ge", "2d", "1/3", "2/3", 0.7214]], "relaxed_in": "r²SCAN", "starting_structure": "a calculated one from the Alexandria database"}, "ground_state": {"method": "r²SCAN", "program": "our DFT code", "energy_above_hull_meV_per_atom": 39, "magnetic_order": "none"}, "run_times": {"this_property": ["Our DFT code, r²SCAN single point with Bader charges (6 atoms, 847 k-points): 18 s on 4 vCPUs (AMD EPYC)."]}}